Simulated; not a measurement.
{"material": "amorphous SiO₂/largely crystalline HfO₂ with an oxide layer of 75% Al and 25% V", "family": "dipole layers between amorphous silica and largely crystalline hafnia", "design": {"dopant": "V", "codopant": "Al", "share": 75}, "added_cations_1e14_per_cm2": {"Al": 5.44, "V": 1.81}, "method": "Learned potentials made this structure. NEP89 quenched the two films, and PET-MAD relaxed them, and then, with every mass set to 25 u, melted the middle of the stack at 5000 K, held it at 3200 K for 4.5 ps, cooled it to 1400 K in 9 ps and then to 100 K, and relaxed it. r²SCAN at 500 eV (PAW, Γ point, dipole correction) then relaxed it for up to 12 steps, towards 0.12 eV/Å. Atoms tagged 0 stayed where the potentials put them, and those tagged 2 moved as one body. The undoped stacks' and crystalline oxides' values were calculated beforehand in the DFT code, with the same PAW files. A threshold shift is the vacuum step of a blank, which is the same stack with a layer of HfO₂, less this stack's.", "check_against_measurements": "This method missed its check: for six elements, differences between mean shifts were 0.32 V off, where 0.25 was allowed and predicting no change gives 0.44. That supports a large change's direction, and not its size. The other quantities are unchecked. Measured with Al alone, in other stacks: +40 mV for each 10¹⁴/cm² (Suarez-Segovia et al., IEEE Electron Device Letters), and +0.12 V for 0.56 nm of its oxide (Zheng et al., IEEE Transactions on Electron Devices, 2022). No measured shift was compared for V.", "limits": "There is no silicon channel, gate metal or fixed charge, and the layer was put at the interface by hand. The potentials have no explicit long-range electrostatics. PET-MAD's energies favour large dipoles more than r²SCAN's do, so it probably exaggerates differences between layers. The slab's free faces can set its gap. The melt's height is fixed by an assumed volume for each oxide, which the added thickness mostly repeats.", "note": "This is one small glass. Its step scatters from glass to glass by 0.6 to 1.2 V, depending on the layer, so only the mean of many is a prediction. A state's shares are as the DFT code divides it among the atoms, and another division would give other shares.", "zero_of_the_shifts": "The blank only adds HfO₂ to HfO₂, which should shift nothing, yet its vacuum step lies 0.26 ± 0.05 V from that of the stack with no layer, for an unknown cause. So the zero of these shifts is unsure by about that much, and those from the blank were mostly more negative than the measured ones.", "threshold_shift_of_all_cells_V": {"mean": 0.284, "standard_error": 0.077, "cells": 127, "mean_from_the_stack_with_no_layer": 0.555}, "r2SCAN": {"vacuum_step_hafnia_less_silica_eV": -1.485, "slab_gap_eV": 2.179, "highest_filled_state_shares": {"Si": 0.0, "O": 0.94, "Hf": 0.04, "Al": 0.01, "V": 0.0}, "lowest_empty_state_shares": {"Si": 0.0, "O": 0.27, "Hf": 0.01, "Al": 0.01, "V": 0.7}, "threshold_shift_V": -0.116, "largest_force_left_eV_per_angstrom": 0.074, "dopants": {"Al": {"effective_coordination_number": 4.11, "oxygen_bond_angstrom": 1.78, "share_of_its_oxygens_on_Si": 0.22, "share_of_its_oxygens_on_Hf": 0.65}, "V": {"effective_coordination_number": 3.91, "oxygen_bond_angstrom": 1.715, "share_of_its_oxygens_on_Si": 0.25, "share_of_its_oxygens_on_Hf": 0.25}}, "Si_O_Si_bridges": 44, "oxygens_on_one_Si": 8, "O_O_bonds": 0}, "structure_from_the_learned_potentials": {"cell_angstrom": [10.5, 10.5, 29.0], "elements": "Si Si Si Si O Si O O O O O O O O Si O Si O O O O Si Si O Si O Si Si O Si O Si O O Si O O Si Si O Si O O O Si O Si O O O O O O O O Si O O O Si O O O O O O Si O O O Si O O O O Hf Hf Hf O O Hf O Hf O Hf O O Hf O O Hf Hf O O Hf Hf O O Hf Hf O O O O Hf O O Hf O Hf O O Hf O O O O O O O Hf O O O O Hf Hf O O O O O Hf Hf O O O O O O O O Hf Hf O Al Al Al O O O O O Al O Al V O O V Al O O O O O", "tags": "1011010101001010100110011001000000101001000111001101111100101101010111101222222221111221111221211111112211122121212122121112112122111222121222221111111111111111111111", "positions_angstrom": [[5.687, 8.07, 12.78], [0.029, 0.477, 6.333], [4.434, 1.09, 11.064], [1.487, 1.012, 10.03], [0.359, 4.674, 5.694], [10.004, 3.353, 10.796], [9.82, 3.483, 7.716], [7.812, 0.24, 12.354], [0.684, 6.24, 7.904], [6.793, 8.475, 11.669], [0.181, 1.954, 5.682], [3.672, 9.9, 7.985], [0.008, 6.404, 12.958], [10.15, 7.222, 5.705], [4.557, 3.8, 9.662], [7.643, 7.976, 5.783], [10.379, 5.941, 9.296], [6.54, 6.491, 7.581], [8.519, 3.264, 5.413], [4.984, 10.352, 10.163], [1.486, 8.403, 12.216], [5.299, 6.483, 8.593], [2.772, 0.63, 7.384], [4.213, 4.271, 13.241], [8.107, 9.444, 11.503], [7.267, 3.893, 7.635], [9.726, 9.904, 8.854], [3.116, 4.776, 12.1], [4.418, 3.445, 8.084], [9.18, 8.419, 6.209], [9.658, 9.838, 5.534], [4.358, 3.107, 6.514], [4.987, 6.878, 5.502], [2.139, 1.494, 8.612], [0.785, 5.357, 13.889], [1.559, 10.446, 6.542], [4.189, 8.585, 12.39], [0.732, 6.16, 6.274], [6.57, 6.749, 5.992], [5.287, 7.983, 9.173], [3.713, 6.039, 6.165], [9.44, 8.628, 7.828], [3.912, 6.239, 7.769], [5.09, 2.437, 10.362], [4.232, 9.196, 9.337], [3.009, 6.348, 11.793], [8.556, 4.02, 8.59], [9.779, 0.637, 7.778], [4.949, 0.981, 12.564], [7.41, 4.815, 14.176], [2.232, 6.563, 5.772], [0.439, 2.055, 10.689], [5.392, 5.234, 9.668], [0.044, 7.16, 10.346], [8.603, 3.169, 9.955], [0.082, 7.649, 11.905], [7.074, 5.351, 5.342], [8.817, 5.601, 8.913], [9.501, 3.675, 12.304], [9.993, 3.36, 6.105], [0.336, 4.612, 10.157], [2.782, 0.955, 11.021], [3.708, 4.437, 5.817], [0.628, 10.137, 9.706], [3.584, 1.677, 6.425], [1.892, 6.0, 14.931], [7.146, 3.866, 6.011], [3.258, 4.088, 10.644], [2.978, 8.496, 10.102], [8.528, 9.8, 9.951], [2.924, 7.962, 11.627], [5.812, 2.971, 5.78], [7.742, 0.345, 20.014], [0.75, 6.744, 23.605], [7.753, 6.743, 23.598], [4.253, 0.125, 22.127], [6.002, 2.789, 23.228], [7.752, 0.126, 22.129], [6.002, 4.26, 21.835], [9.504, 6.788, 21.642], [9.501, 2.789, 23.234], [9.352, 8.623, 12.158], [5.938, 9.67, 19.109], [9.484, 1.261, 17.386], [0.753, 4.834, 18.305], [6.003, 6.787, 21.642], [9.503, 4.26, 21.844], [3.066, 3.78, 15.227], [4.857, 4.927, 15.608], [2.244, 6.277, 17.76], [9.312, 1.584, 19.474], [7.753, 5.374, 22.125], [7.748, 3.937, 23.655], [1.15, 5.577, 20.075], [0.752, 5.376, 22.13], [7.45, 1.464, 16.499], [4.155, 5.666, 20.087], [6.966, 5.871, 17.573], [10.488, 2.788, 16.036], [2.292, 1.73, 19.527], [2.158, 0.715, 17.733], [4.563, 8.005, 19.164], [2.499, 1.54, 21.645], [2.501, 9.513, 21.844], [9.196, 7.589, 19.604], [0.631, 0.388, 19.932], [4.455, 0.217, 20.003], [0.75, 0.127, 22.131], [6.004, 1.537, 21.645], [5.951, 6.369, 19.412], [2.498, 6.791, 21.647], [1.784, 4.352, 13.002], [4.252, 5.375, 22.126], [10.297, 4.368, 14.694], [4.254, 6.742, 23.6], [6.198, 1.101, 18.112], [9.501, 9.511, 21.839], [4.253, 3.934, 23.653], [3.889, 2.775, 19.599], [6.003, 9.509, 21.838], [5.821, 2.411, 19.597], [7.988, 3.069, 19.333], [7.202, 8.096, 19.556], [0.752, 1.494, 23.605], [1.002, 8.212, 19.486], [0.689, 9.596, 18.098], [2.502, 2.788, 23.231], [3.999, 7.659, 15.933], [7.751, 9.185, 23.655], [0.749, 9.186, 23.656], [9.329, 9.115, 18.345], [7.789, 5.617, 20.034], [2.708, 7.038, 19.594], [2.501, 8.039, 23.232], [4.253, 9.184, 23.654], [0.752, 3.937, 23.658], [5.904, 9.25, 17.094], [7.752, 1.494, 23.604], [1.351, 8.6, 16.561], [4.251, 1.492, 23.6], [2.502, 4.261, 21.842], [9.501, 1.54, 21.648], [6.002, 8.037, 23.228], [9.501, 8.038, 23.228], [4.037, 2.456, 16.18], [2.295, 7.191, 16.212], [8.248, 4.769, 18.412], [6.53, 0.952, 13.26], [0.711, 2.934, 19.268], [3.794, 10.239, 15.518], [1.702, 1.962, 15.164], [1.676, 3.927, 16.711], [5.684, 4.217, 18.698], [5.641, 5.132, 13.989], [7.119, 2.651, 12.997], [2.917, 1.098, 16.167], [4.965, 9.037, 15.686], [7.01, 3.295, 16.53], [9.624, 6.123, 18.389], [8.365, 3.492, 13.662], [5.926, 4.541, 16.973], [8.866, 2.272, 14.91], [6.561, 0.735, 14.986], [5.946, 8.781, 14.24], [9.59, 3.96, 17.417], [5.666, 6.507, 13.007]]}, "structure_after_r2SCAN": {"cell_angstrom": [10.5, 10.5, 29.0], "elements": "Si Si Si Si O Si O O O O O O O O Si O Si O O O O Si Si O Si O Si Si O Si O Si O O Si O O Si Si O Si O O O Si O Si O O O O O O O O Si O O O Si O O O O O O Si O O O Si O O O O Hf Hf Hf O O Hf O Hf O Hf O O Hf O O Hf Hf O O Hf Hf O O Hf Hf O O O O Hf O O Hf O Hf O O Hf O O O O O O O Hf O O O O Hf Hf O O O O O Hf Hf O O O O O O O O Hf Hf O Al Al Al O O O O O Al O Al V O O V Al O O O O O", "tags": "1011010101001010100110011001000000101001000111001101111100101101010111101222222221111221111221211111112211122121212122121112112122111222121222221111111111111111111111", "positions_angstrom": [[5.729, 8.247, 12.684], [0.029, 0.477, 6.333], [4.46, 1.119, 11.049], [1.505, 1.012, 10.036], [0.359, 4.674, 5.694], [10.052, 3.386, 10.766], [9.82, 3.483, 7.716], [7.898, 0.421, 12.29], [0.684, 6.24, 7.904], [6.785, 8.689, 11.553], [0.181, 1.954, 5.682], [3.672, 9.9, 7.985], [0.016, 6.494, 12.823], [10.15, 7.222, 5.705], [4.544, 3.829, 9.646], [7.643, 7.976, 5.783], [10.37, 5.979, 9.286], [6.54, 6.491, 7.581], [8.519, 3.264, 5.413], [5.018, 10.405, 10.123], [1.49, 8.502, 12.173], [5.299, 6.483, 8.593], [2.772, 0.63, 7.384], [4.365, 4.43, 13.082], [8.131, 9.598, 11.458], [7.267, 3.893, 7.635], [9.726, 9.904, 8.854], [3.185, 4.91, 12.025], [4.418, 3.445, 8.084], [9.18, 8.419, 6.209], [9.658, 9.838, 5.534], [4.358, 3.107, 6.514], [4.987, 6.878, 5.502], [2.139, 1.494, 8.612], [0.877, 5.615, 13.841], [1.559, 10.446, 6.542], [4.188, 8.715, 12.406], [0.732, 6.16, 6.274], [6.57, 6.749, 5.992], [5.287, 7.986, 9.173], [3.713, 6.039, 6.165], [9.44, 8.628, 7.828], [3.912, 6.239, 7.769], [5.075, 2.489, 10.372], [4.268, 9.229, 9.324], [3.064, 6.469, 11.702], [8.556, 4.02, 8.59], [9.779, 0.637, 7.778], [5.028, 1.032, 12.532], [7.585, 5.083, 14.002], [2.232, 6.563, 5.772], [0.487, 2.089, 10.682], [5.407, 5.24, 9.667], [0.019, 7.252, 10.275], [8.634, 3.186, 9.965], [0.082, 7.769, 11.823], [7.074, 5.351, 5.342], [8.817, 5.601, 8.913], [9.601, 3.719, 12.288], [9.993, 3.36, 6.105], [0.359, 4.668, 10.151], [2.808, 0.952, 11.021], [3.708, 4.437, 5.817], [0.62, 10.148, 9.725], [3.584, 1.677, 6.425], [1.936, 6.423, 14.784], [7.146, 3.866, 6.011], [3.232, 4.159, 10.598], [2.996, 8.59, 10.093], [8.506, 9.899, 9.899], [2.941, 8.078, 11.615], [5.812, 2.971, 5.78], [8.007, 0.828, 19.796], [0.97, 7.243, 23.38], [7.973, 7.242, 23.373], [4.473, 0.624, 21.903], [6.222, 3.288, 23.003], [7.972, 0.625, 21.904], [6.222, 4.759, 21.61], [9.724, 7.287, 21.418], [9.721, 3.288, 23.01], [9.361, 8.748, 12.105], [6.122, 10.106, 18.95], [9.742, 1.562, 17.251], [0.999, 5.21, 18.122], [6.223, 7.286, 21.418], [9.723, 4.759, 21.619], [3.273, 4.036, 15.067], [5.053, 5.192, 15.418], [2.429, 6.678, 17.56], [9.581, 2.128, 19.291], [7.973, 5.873, 21.9], [7.968, 4.436, 23.43], [1.368, 6.033, 19.861], [0.972, 5.875, 21.906], [7.643, 1.732, 16.363], [4.371, 6.142, 19.856], [7.242, 6.242, 17.318], [10.704, 3.059, 15.918], [2.59, 2.089, 19.308], [2.358, 1.086, 17.519], [4.746, 8.47, 18.966], [2.719, 2.039, 21.421], [2.721, 10.012, 21.619], [9.405, 7.99, 19.345], [0.833, 0.823, 19.722], [4.591, 0.688, 19.791], [0.97, 0.626, 21.906], [6.224, 2.036, 21.42], [6.157, 6.824, 19.154], [2.718, 7.29, 21.422], [1.923, 4.556, 13.049], [4.472, 5.874, 21.902], [10.398, 4.635, 14.653], [4.474, 7.24, 23.376], [6.361, 1.504, 17.954], [9.721, 10.01, 21.614], [4.473, 4.433, 23.429], [4.098, 3.247, 19.372], [6.223, 10.008, 21.614], [6.037, 2.887, 19.385], [8.161, 3.551, 19.172], [7.397, 8.543, 19.33], [0.972, 1.993, 23.381], [1.172, 8.668, 19.263], [0.815, 10.044, 17.868], [2.722, 3.287, 23.006], [4.202, 7.954, 15.802], [7.971, 9.684, 23.431], [0.969, 9.685, 23.431], [9.488, 9.425, 18.011], [8.007, 6.108, 19.8], [2.897, 7.498, 19.372], [2.721, 8.538, 23.007], [4.473, 9.682, 23.43], [0.972, 4.436, 23.433], [6.096, 9.601, 16.951], [7.972, 1.993, 23.38], [1.588, 9.044, 16.379], [4.471, 1.991, 23.375], [2.722, 4.76, 21.617], [9.721, 2.039, 21.424], [6.222, 8.536, 23.003], [9.721, 8.537, 23.004], [4.236, 2.662, 15.916], [2.455, 7.591, 16.024], [8.505, 5.2, 18.229], [6.617, 1.112, 13.204], [0.997, 3.335, 19.118], [3.967, 10.487, 15.293], [1.855, 2.241, 14.993], [1.901, 4.243, 16.538], [5.885, 4.664, 18.452], [5.809, 5.305, 13.788], [7.139, 2.843, 13.006], [3.084, 1.344, 15.928], [5.164, 9.333, 15.543], [7.179, 3.561, 16.294], [9.871, 6.495, 18.164], [8.446, 3.659, 13.607], [6.208, 4.908, 16.736], [9.056, 2.468, 14.813], [6.718, 0.908, 14.925], [6.117, 8.974, 14.1], [9.818, 4.242, 17.34], [5.756, 6.68, 12.826]]}, "run_times": ["melt and quench of 2 cells with the learned potential PET-MAD, 64 runs (166 atoms): 2,394 to 5,449 s each on 4 vCPUs (AMD EPYC, Intel Xeon).", "r²SCAN relaxation, 128 runs (166 atoms): 111 to 646 s each on 16 vCPUs (AMD EPYC, Intel Xeon).", "HSE06 single point, 4 runs (166 atoms): 408 to 1,117 s each on 16 vCPUs (AMD EPYC, Intel Xeon)."]}